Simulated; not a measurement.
{"formula": "TbPO4", "space_group": "I4_1/amd", "property": "how the gap and the moments change with volume and pressure", "method": {"name": "a calculation under pressure, starting from the crystal as relaxed in revPBE+D3", "program": "our DFT code", "run_in": "revPBE+D3", "as_run": ["Our DFT code calculated the response to pressure, in revPBE+D3."], "in_general": "The crystal is held at 2% less and more volume, or 1% if its gap is narrow, with its shape and atoms relaxed, in the ground state's own method and magnetic order. The gap is that method's own, and not a hybrid's. No slope counts where the two sides differ widely, as when another band edge or spin state takes over. Our DFT code or VASP gives each cell's forces, stress, moments and levels. Our DFT code relaxes the atoms, and our own scripts do so for VASP, whose stress they correct for its cutoff. They also choose the cells and take differences.", "caveats": ["Our PAW files hold the 4f electrons of Tb in the core, as those of a trivalent ion, so its 4f moments and levels are left out unless a method treats that shell by name."]}, "notes": ["These calculations were built for searches that have targets. A number that is said to meet or count for no target, or not to be judged, is one that we don't rely on."], "structure": {"origin_choice": 2, "cell": {"a": 6.94, "c": 6.079}, "sites": [["Tb", "4a", 0, 0.75, 0.125], ["P", "4b", 0, 0.25, 0.375], ["O", "16h", 0, 0.0747, 0.2159]], "relaxed_in": "revPBE+D3", "starting_structure": "a measured one from the Crystallography Open Database"}, "values": {"gap's_slope_with_the_logarithm_of_the_volume_in_eV": null, "gap's_slope_with_pressure_in_meV_per_GPa": null, "least_direct_gap's_slope_with_the_logarithm_of_the_volume_in_eV": -7.44, "growth_of_the_moments_for_1%_more_volume_in_%": null, "bulk_modulus_under_hydrostatic_pressure_in_GPa": 141}, "notes_on_the_results": {"notes": ["Our DFT code calculated the response to pressure, in revPBE+D3.", "Under pressure: with 2% less and more volume (steps of 0.02 in ln V), and the shape and atoms relaxed, the pressure changes by +2.98 and −2.64 GPa, which is a bulk modulus of 141 GPa. Each 1% of volume changes a by 0.41% and c by 0.17%.", "The revPBE+D3 gap changes by +118 meV when squeezed and by −148 meV when stretched. Those make no single slope, as the bottom of the conduction bands moves to another k-point when squeezed. The squeezed side alone gives a dE/d ln V of −5.91 eV and the stretched side −7.39, and neither counts for a target.", "The least direct gap changes by +150 meV when squeezed and by −148 meV when stretched, so its dE/d ln V is −7.44 eV and its dE/dP is 52.9 meV per GPa."]}, "run_times": {"this_calculation": ["Our DFT code, revPBE+D3 relaxation in a fixed cell, 5 runs (12 atoms, 256 k-points): from 11 s (1 step) to 36 s (5 steps) on 4 vCPUs (AMD EPYC), summing to 1.8 min.", "Our DFT code, revPBE+D3 single point with band energies, 3 runs (12 atoms, 4×4×4 k-mesh): from 7 s (bands at 39 k-points) to 8 s (bands at 38 k-points) on 4 vCPUs (AMD EPYC), summing to 23 s.", "Together these used 8.6 vCPU-minutes."]}}